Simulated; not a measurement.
{"material": "amorphous SiO₂/largely crystalline HfO₂ with an oxide layer of Ti", "family": "dipole layers between amorphous silica and largely crystalline hafnia", "design": {"dopant": "Ti", "codopant": null, "share": 50}, "added_cations_1e14_per_cm2": {"Ti": 7.26}, "method": "Learned potentials made this structure. NEP89 quenched the two films, and PET-MAD relaxed them, and then, with every mass set to 25 u, melted the middle of the stack at 5000 K, held it at 3200 K for 4.5 ps, cooled it to 1400 K in 9 ps and then to 100 K, and relaxed it. r²SCAN at 500 eV (PAW, Γ point, dipole correction) then relaxed it for up to 12 steps, towards 0.12 eV/Å. Atoms tagged 0 stayed where the potentials put them, and those tagged 2 moved as one body. The undoped stacks' and crystalline oxides' values were calculated beforehand in the DFT code, with the same PAW files. A threshold shift is the vacuum step of a blank, which is the same stack with a layer of HfO₂, less this stack's.", "check_against_measurements": "This method missed its check: for six elements, differences between mean shifts were 0.32 V off, where 0.25 was allowed and predicting no change gives 0.44. That supports a large change's direction, and not its size. The other quantities are unchecked. Measured with Ti alone, in other stacks: about +0.25 V for 1 nm of its oxide (Maeng et al., Applied Physics Letters 96, 082905, 2010).", "limits": "There is no silicon channel, gate metal or fixed charge, and the layer was put at the interface by hand. The potentials have no explicit long-range electrostatics. PET-MAD's energies favour large dipoles more than r²SCAN's do, so it probably exaggerates differences between layers. The slab's free faces can set its gap. The melt's height is fixed by an assumed volume for each oxide, which the added thickness mostly repeats.", "note": "This is one small glass. Its step scatters from glass to glass by 0.6 to 1.2 V, depending on the layer, so only the mean of many is a prediction. A state's shares are as the DFT code divides it among the atoms, and another division would give other shares.", "zero_of_the_shifts": "The blank only adds HfO₂ to HfO₂, which should shift nothing, yet its vacuum step lies 0.26 ± 0.05 V from that of the stack with no layer, for an unknown cause. So the zero of these shifts is unsure by about that much, and those from the blank were mostly more negative than the measured ones. This layer's mean shift is negative from the blank and positive from the stack with no layer, so the calculation doesn't show which way it moves a threshold.", "threshold_shift_of_all_cells_V": {"mean": -0.029, "standard_error": 0.062, "cells": 127, "mean_from_the_stack_with_no_layer": 0.234}, "r2SCAN": {"vacuum_step_hafnia_less_silica_eV": -1.692, "slab_gap_eV": 3.422, "highest_filled_state_shares": {"Si": 0.01, "O": 0.94, "Hf": 0.03, "Ti": 0.02}, "lowest_empty_state_shares": {"Si": 0.01, "O": 0.21, "Hf": 0.04, "Ti": 0.75}, "threshold_shift_V": -0.45, "largest_force_left_eV_per_angstrom": 0.111, "dopants": {"Ti": {"effective_coordination_number": 4.38, "oxygen_bond_angstrom": 1.856, "share_of_its_oxygens_on_Si": 0.39, "share_of_its_oxygens_on_Hf": 0.58}}, "Si_O_Si_bridges": 42, "oxygens_on_one_Si": 12, "O_O_bonds": 0}, "structure_from_the_learned_potentials": {"cell_angstrom": [10.5, 10.5, 29.0], "elements": "Si Si O O O Si O Si Si O O Si O O Si O O O O O O Si O O Si Si Si Si O O O Si O O O O Si O Si O O O O O Si O O O Si O O Si O Si O O Si O O O Si O Si O O O O O Si O Si O Hf O Hf O O O O O O O O O Hf Hf Hf Hf O O O O O O O Hf Hf Hf O O O O O Hf Hf O O O O Hf O Hf O O O Hf O Hf Hf O Hf O O Hf O O O O Hf Hf Hf O Hf O O O O O Hf O Hf O O O O Ti O O Ti O O O Ti O O O O Ti Ti O Ti Ti O O O O O Ti", "tags": "110100111011100001001011010000100110001000000011011111000101111100111011111111111121212121222112112221222221222212122122121212212121112121111222111111111111111111111111", "positions_angstrom": [[0.076, 4.403, 12.188], [5.76, 7.546, 9.494], [6.332, 1.3, 5.181], [0.579, 1.95, 14.958], [5.314, 8.679, 8.389], [4.929, 1.329, 6.035], [5.423, 3.955, 13.276], [7.96, 3.894, 10.538], [2.269, 8.752, 12.659], [9.841, 3.925, 6.908], [6.691, 4.759, 11.017], [9.481, 2.033, 14.726], [1.086, 3.252, 11.573], [1.359, 10.039, 5.428], [8.41, 9.022, 7.375], [3.289, 8.158, 5.608], [5.456, 6.79, 6.404], [0.837, 5.829, 12.116], [3.045, 9.826, 7.621], [9.927, 9.384, 6.946], [4.524, 6.609, 9.944], [8.284, 3.799, 7.37], [2.048, 1.236, 10.108], [3.362, 8.366, 13.846], [10.483, 0.13, 6.073], [9.638, 8.305, 13.145], [7.74, 1.018, 5.956], [6.879, 6.454, 7.099], [4.402, 2.863, 6.115], [0.426, 1.409, 6.943], [10.05, 1.284, 10.818], [3.821, 6.833, 6.387], [3.861, 0.31, 5.345], [7.731, 5.201, 13.387], [7.673, 2.398, 11.054], [8.003, 7.577, 6.77], [0.567, 2.962, 7.334], [3.082, 6.84, 7.866], [0.794, 2.202, 10.349], [7.867, 2.301, 6.942], [8.279, 9.181, 8.967], [9.19, 0.723, 5.202], [6.716, 6.516, 8.718], [3.444, 5.372, 5.761], [4.472, 10.071, 8.394], [1.948, 3.514, 6.76], [2.124, 4.158, 16.774], [4.289, 10.498, 9.948], [2.856, 9.693, 5.991], [10.156, 4.223, 13.711], [3.893, 2.0, 11.779], [3.458, 5.814, 9.008], [6.578, 8.252, 10.692], [8.668, 1.292, 11.668], [8.104, 3.951, 8.962], [0.556, 2.949, 8.953], [3.469, 4.04, 6.71], [0.719, 8.758, 13.091], [7.447, 10.14, 6.737], [9.256, 7.937, 20.101], [6.364, 5.066, 12.567], [2.756, 10.174, 12.104], [2.23, 6.061, 11.365], [3.434, 5.078, 11.827], [3.98, 4.497, 8.215], [5.157, 0.792, 7.569], [2.083, 5.622, 9.815], [7.936, 10.402, 11.326], [3.29, 0.729, 10.999], [7.414, 4.981, 6.674], [8.052, 8.962, 10.612], [9.097, 8.095, 11.571], [7.601, 6.559, 19.688], [2.545, 7.634, 11.527], [7.433, 1.715, 19.666], [2.37, 7.951, 20.209], [4.282, 9.264, 18.901], [6.989, 7.457, 17.975], [8.821, 0.829, 15.658], [5.916, 0.336, 19.948], [2.972, 5.261, 19.216], [9.309, 2.428, 20.198], [2.356, 9.553, 23.81], [5.945, 7.907, 20.23], [2.354, 2.869, 22.285], [3.816, 0.572, 19.748], [5.853, 8.118, 22.29], [0.619, 8.588, 19.51], [4.104, 6.714, 21.804], [5.822, 2.949, 20.152], [9.355, 9.549, 23.815], [7.603, 9.236, 21.998], [2.353, 1.493, 23.757], [8.42, 5.04, 18.905], [10.274, 1.618, 17.812], [4.106, 0.204, 23.382], [10.239, 7.524, 16.429], [5.801, 5.907, 16.926], [2.354, 6.743, 23.76], [0.604, 9.236, 21.994], [0.607, 6.716, 21.803], [6.166, 0.656, 14.635], [0.604, 3.986, 21.992], [5.854, 2.87, 22.285], [7.605, 0.202, 23.383], [2.352, 4.301, 23.811], [7.602, 6.716, 21.804], [7.478, 5.469, 16.021], [4.103, 1.465, 21.801], [7.604, 5.453, 23.383], [0.606, 1.464, 21.799], [9.354, 2.869, 22.284], [8.723, 8.929, 16.361], [5.855, 4.298, 23.814], [1.694, 0.069, 19.616], [4.104, 5.453, 23.385], [7.605, 1.465, 21.8], [6.364, 9.337, 18.647], [0.605, 5.452, 23.382], [9.355, 6.74, 23.757], [0.707, 1.909, 19.599], [4.104, 3.987, 21.997], [2.627, 2.56, 20.014], [9.354, 8.119, 22.289], [0.426, 3.918, 18.8], [4.107, 9.239, 21.993], [9.354, 1.489, 23.753], [3.477, 1.932, 15.244], [2.355, 8.119, 22.287], [4.826, 0.799, 16.143], [0.605, 0.204, 23.381], [2.463, 3.982, 13.931], [4.105, 7.152, 19.535], [6.473, 8.443, 14.488], [5.854, 9.547, 23.819], [8.968, 1.716, 13.213], [9.355, 4.299, 23.812], [7.578, 2.572, 17.926], [4.415, 3.738, 18.918], [8.868, 3.326, 15.546], [9.138, 3.721, 17.608], [5.855, 1.487, 23.752], [7.605, 3.987, 21.995], [5.851, 6.738, 23.76], [4.702, 6.626, 15.259], [1.477, 5.188, 18.107], [8.239, 10.415, 18.828], [4.274, 1.631, 18.11], [3.308, 7.961, 15.938], [3.721, 9.674, 16.146], [0.218, 9.339, 17.694], [5.625, 6.5, 12.537], [3.745, 3.566, 12.727], [5.018, 4.119, 17.114], [5.58, 5.589, 19.165], [6.391, 10.147, 16.873], [9.593, 7.09, 14.325], [9.322, 0.012, 17.31], [7.458, 9.929, 15.018], [3.954, 7.09, 17.505], [5.124, 7.61, 13.793], [8.873, 5.201, 14.773], [10.04, 5.487, 16.537], [8.746, 9.506, 13.736], [1.574, 7.698, 15.777], [0.732, 6.945, 18.283], [9.336, 4.444, 11.161], [2.057, 2.981, 15.332]]}, "structure_after_r2SCAN": {"cell_angstrom": [10.5, 10.5, 29.0], "elements": "Si Si O O O Si O Si Si O O Si O O Si O O O O O O Si O O Si Si Si Si O O O Si O O O O Si O Si O O O O O Si O O O Si O O Si O Si O O Si O O O Si O Si O O O O O Si O Si O Hf O Hf O O O O O O O O O Hf Hf Hf Hf O O O O O O O Hf Hf Hf O O O O O Hf Hf O O O O Hf O Hf O O O Hf O Hf Hf O Hf O O Hf O O O O Hf Hf Hf O Hf O O O O O Hf O Hf O O O O Ti O O Ti O O O Ti O O O O Ti Ti O Ti Ti O O O O O Ti", "tags": "110100111011100001001011010000100110001000000011011111000101111100111011111111111121212121222112112221222221222212122122121212212121112121111222111111111111111111111111", "positions_angstrom": [[-0.048, 4.332, 12.214], [5.728, 7.524, 9.484], [6.332, 1.3, 5.181], [0.38, 1.817, 14.94], [5.314, 8.679, 8.389], [4.929, 1.329, 6.035], [5.314, 3.865, 13.259], [7.845, 3.859, 10.524], [2.127, 8.65, 12.681], [9.841, 3.925, 6.908], [6.569, 4.722, 10.992], [9.28, 1.881, 14.737], [0.946, 3.165, 11.605], [1.359, 10.039, 5.428], [8.41, 9.022, 7.375], [3.289, 8.158, 5.608], [5.456, 6.79, 6.404], [0.736, 5.737, 12.093], [3.045, 9.826, 7.621], [9.927, 9.384, 6.946], [4.496, 6.589, 9.947], [8.284, 3.799, 7.37], [1.912, 1.137, 10.142], [3.167, 8.277, 13.916], [10.483, 0.13, 6.073], [9.488, 8.232, 13.175], [7.74, 1.018, 5.956], [6.879, 6.454, 7.099], [4.402, 2.863, 6.115], [0.426, 1.409, 6.943], [9.89, 1.289, 10.756], [3.821, 6.833, 6.387], [3.861, 0.31, 5.345], [7.561, 5.183, 13.384], [7.519, 2.361, 11.025], [8.003, 7.577, 6.77], [0.567, 2.962, 7.334], [3.082, 6.84, 7.866], [0.689, 2.153, 10.339], [7.867, 2.301, 6.942], [8.279, 9.181, 8.967], [9.19, 0.723, 5.202], [6.716, 6.516, 8.718], [3.444, 5.372, 5.761], [4.472, 10.071, 8.394], [1.948, 3.514, 6.76], [1.847, 4.041, 16.748], [4.213, 10.465, 9.95], [2.856, 9.693, 5.991], [10.027, 4.196, 13.748], [3.771, 1.876, 11.816], [3.432, 5.805, 9.007], [6.534, 8.214, 10.694], [8.528, 1.265, 11.636], [8.104, 3.951, 8.962], [0.556, 2.949, 8.953], [3.469, 4.04, 6.71], [0.58, 8.661, 13.121], [7.447, 10.14, 6.737], [8.976, 7.736, 20.162], [6.211, 5.009, 12.539], [2.637, 10.049, 12.093], [2.136, 5.956, 11.355], [3.31, 4.935, 11.806], [3.98, 4.497, 8.215], [5.157, 0.792, 7.569], [2.039, 5.6, 9.784], [7.841, 10.353, 11.325], [3.169, 0.623, 11.004], [7.414, 4.981, 6.674], [8.0, 8.925, 10.601], [9.012, 8.042, 11.582], [7.33, 6.369, 19.748], [2.468, 7.518, 11.582], [7.165, 1.525, 19.714], [2.082, 7.741, 20.264], [4.001, 9.08, 18.966], [6.736, 7.27, 18.03], [8.618, 0.7, 15.685], [5.636, 0.154, 19.985], [2.694, 5.084, 19.217], [9.037, 2.23, 20.254], [2.067, 9.31, 23.87], [5.67, 7.714, 20.281], [2.065, 2.626, 22.345], [3.549, 0.394, 19.799], [5.564, 7.875, 22.35], [0.342, 8.399, 19.571], [3.815, 6.472, 21.864], [5.545, 2.744, 20.206], [9.067, 9.306, 23.875], [7.315, 8.994, 22.058], [2.064, 1.25, 23.817], [8.134, 4.866, 18.92], [10.019, 1.433, 17.859], [3.817, -0.039, 23.442], [10.008, 7.406, 16.452], [5.569, 5.729, 16.962], [2.066, 6.5, 23.82], [0.316, 8.993, 22.054], [0.318, 6.472, 21.863], [5.976, 0.592, 14.724], [0.315, 3.743, 22.052], [5.565, 2.627, 22.345], [7.316, -0.041, 23.443], [2.063, 4.058, 23.871], [7.314, 6.474, 21.864], [7.232, 5.251, 16.054], [3.814, 1.222, 21.861], [7.316, 5.21, 23.443], [0.318, 1.222, 21.859], [9.066, 2.626, 22.344], [8.47, 8.796, 16.369], [5.567, 4.055, 23.874], [1.405, -0.114, 19.673], [3.815, 5.21, 23.445], [7.317, 1.222, 21.86], [6.088, 9.15, 18.691], [0.316, 5.209, 23.442], [9.066, 6.497, 23.817], [0.434, 1.734, 19.641], [3.816, 3.744, 22.056], [2.351, 2.374, 20.066], [9.066, 7.876, 22.349], [0.15, 3.739, 18.791], [3.819, 8.996, 22.053], [9.066, 1.246, 23.813], [3.268, 1.81, 15.277], [2.067, 7.876, 22.347], [4.621, 0.704, 16.214], [0.316, -0.039, 23.441], [2.319, 3.872, 13.926], [3.822, 6.97, 19.574], [6.282, 8.366, 14.422], [5.565, 9.304, 23.879], [8.802, 1.644, 13.201], [9.066, 4.056, 23.872], [7.331, 2.372, 17.962], [4.158, 3.572, 18.967], [8.668, 3.192, 15.527], [8.848, 3.572, 17.61], [5.567, 1.244, 23.812], [7.316, 3.744, 22.055], [5.563, 6.495, 23.82], [4.538, 6.547, 15.301], [1.199, 5.025, 18.116], [7.955, 10.228, 18.879], [4.026, 1.469, 18.167], [3.108, 7.859, 15.996], [3.505, 9.573, 16.207], [-0.069, 9.174, 17.764], [5.418, 6.415, 12.523], [3.632, 3.443, 12.746], [4.748, 3.96, 17.158], [5.305, 5.397, 19.23], [6.131, 9.944, 16.907], [9.419, 7.009, 14.349], [9.052, -0.147, 17.362], [7.246, 9.816, 15.036], [3.736, 6.937, 17.543], [4.918, 7.502, 13.801], [8.68, 5.075, 14.784], [9.766, 5.384, 16.548], [8.586, 9.421, 13.766], [1.368, 7.583, 15.864], [0.458, 6.782, 18.322], [9.196, 4.382, 11.22], [1.852, 2.87, 15.304]]}, "run_times": ["melt and quench of 2 cells with the learned potential PET-MAD, 64 runs (168 atoms): 2,288 to 5,323 s each on 4 vCPUs (AMD EPYC, Intel Xeon).", "r²SCAN relaxation, 128 runs (168 atoms): 71 to 881 s each on 16 vCPUs (AMD EPYC, Intel Xeon).", "HSE06 single point, 4 runs (168 atoms): 429 to 846 s each on 16 vCPUs (AMD EPYC, Intel Xeon)."]}